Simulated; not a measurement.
{"formula": "Zr10Ge6C", "space_group": "P-31m", "property": "optical response and colour of a metal", "method": {"name": "r²SCAN", "program": "dft", "known_error": "In our tests on 21 metals, its reflectance near 633 nm missed the measured one by 4 percentage points in the median, but by 19 to 28 in copper, TiN and AuAl₂, and in an earlier test by 38 in VN."}, "notes": ["The spectrum is that of independent particles, without local fields or spin–orbit coupling. The free electrons' damping isn't calculated, but taken as 0.1 eV. The transitions between bands are smeared by 0.1 eV, and their lifetimes, which would smooth peaks and dips, are left out.", "A reflectance is a flat surface's at normal incidence, and the colour is that of its mirror reflection in daylight. They and ε are means over polarisations. The film is free-standing and has that mean ε, and the sunlight is AM1.5G. The sphere is far smaller than the wavelength, and a value for a range is a mean over photon energy.", "The lowest plasmon is taken as the first energy at which ε₁ rises through zero with an ε₂ under 2, or under 5 if that zero is sharp. The strongest peak of energy loss can lie far higher. Over 8 eV ε₁ often grazes zero, so the plasmon can be many eV wide, and another zero could have counted. Its energy hasn't been tested against measurement."], "structure": {"cell": {"a": 8.046, "c": 5.661}, "sites": [["Zr", "2c", "1/3", "2/3", 0], ["Zr", "2d", "1/3", "2/3", 0.5], ["Zr", "6k", 0.2398, 0, 0.24], ["Ge", "6k", 0.396, 0, 0.7478], ["C", "1a", 0, 0, 0]], "relaxed_in": "r²SCAN", "starting_structure": "a guess, made by putting other elements into another crystal's structure, and relaxing or resizing it with learned potentials"}, "values": {"unscreened_plasma_energy_of_free_electrons_eV": 2.41, "least_unscreened_plasma_energy_over_polarisations_eV": 1.84, "polarisation_of_plasmon_and_onset": "along c", "lowest_plasmon_eV": 17.78, "interband_onset_eV": null, "reflectance_percent": {"450 nm": 47, "550 nm": 47, "633 nm": 47, "650 nm": 46}, "permittivity_at_633_nm": {"ε1": 9.1, "ε2": 18}, "interband_ε2": {"0.5 eV": 58, "0.75 eV": 28, "1 eV": 27, "1.25 eV": 18, "1.5 eV": 16, "2 eV": 18, "3 eV": 15, "5 eV": 13}, "colour_CIELAB": {"L*": 74, "a*": 1, "b*": 0, "C*": 1}, "sunlight_absorbed_by_an_opaque_piece_percent": 50, "daylight_through_a_10_nm_film_percent": 26, "width_of_hyperbolic_range_eV": 0.0, "absorption_of_a_small_sphere_in_water_um2_per_um3": {"400 to 700 nm": 12, "700 to 1350 nm": 6.1}, "mean_interband_ε2_from_800_to_2500_nm": 26}, "ground_state": {"method": "r²SCAN", "program": "dft", "energy_above_hull_meV_per_atom": 0, "magnetic_order": "none"}, "notes_on_the_results": {"notes": ["The free electrons' plasma energy is 2.41 eV (1.8 across c and 3.3 along c). The plasmon is given for light polarised along c, where the crystal conducts best. That polarisation's ε₁ first rises through zero at 1.26 eV, but with an ε₂ of 18 that is too damped to count as a plasmon. The lowest zero that is sharp, or has little loss, is the plasmon at 17.78 eV.", "For light polarised along c, the ε₂ of the transitions between bands is already over 1 at 0.3 eV, the lowest energy that is looked at, so no onset is given. A clear window, in which it stays under 1 just above the plasmon, is looked for only where the plasmon lies under 5 eV.", "At 633 nm, depending on the polarisation, it reflects 45% across c and 51% along c, a contrast of 6 points.", "The absorption of a small sphere of it in water has no strong, clear peak between 0.5 and 5 eV, but rises to 36 μm² per μm³ by 5 eV. The sphere's plasmon needs ε₁ near −3.5 and a small ε₂.", "From 4.88 eV to 5.54 eV, ε₁ is negative for one polarisation and positive for another, and that is the widest of several such stretches. But to count as hyperbolic it has to be larger in size than ε₂ in both, and no such range is 0.05 eV wide. Within that stretch it comes nearest at 5.15 eV, where ε is 1.5 + 14i across c and −1.2 + 12i along c."]}, "run_times": {"this_property": ["r²SCAN single point with independent-particle optics (17 atoms, 288 k-points, 248 bands, k·p interpolation between the k-points): 79 s on 16 vCPUs (Intel Xeon)."]}}